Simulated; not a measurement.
{"formula": "Ba2Co(PO4)2", "space_group": "P2_1/c", "property": "electronic permittivity and Born charges", "method": {"name": "HSE06 perturbation theory, with the ions held, on the structure from r²SCAN+U (U = 2.3 eV on Co), in its magnetic order", "program": "dft", "known_error": "In our tests of HSE06 on 15 magnetic insulators, beside four in which it gave no value or didn't finish, the electronic permittivity was typically 6% from the measured one, and no crystal's mean error was much over 10%, except in two compounds of Eu, whose values were 20 and 51% too high."}, "notes": ["The indices and the reflectance, at normal incidence, hold well below the gap and above the vibrations, and the polarisability is by Clausius and Mossotti's relation. A single permittivity is a mean over directions, and the single index and the reflectance follow from the mean electronic permittivity. The principal indices are listed lowest first, and the birefringence is their spread.", "Tensors have x along a and y in the plane of a and b, and a Born tensor is that of the atom at its site's listed position, with a row for each direction of the field. An element's sites are numbered in the structure's order.", "The structure's stability wasn't tested in HSE06.", "The remaining notes are on the crystal's structure and ground state.", "In our tests on oxides, the gap in r²SCAN with a U missed measured ones by 0.5 eV on average, and was about as often too wide as too narrow.", "r²SCAN+U can choose the wrong magnetic order, or give one to a crystal that really has none."], "structure": {"cell": {"a": 5.304, "b": 8.902, "c": 16.972, "beta": 107.28}, "sites": [["Ba", "4e", 0.0254, 0.1559, 0.2697], ["Ba", "4e", 0.1877, 0.7024, 0.9808], ["Co", "4e", 0.4062, 0.0139, 0.1354], ["P", "4e", 0.1861, 0.0918, 0.9229], ["P", "4e", 0.4187, 0.1106, 0.666], ["O", "4e", 0.1028, 0.6373, 0.6242], ["O", "4e", 0.2229, 0.0963, 0.0151], ["O", "4e", 0.2405, 0.5643, 0.391], ["O", "4e", 0.2452, 0.0307, 0.5879], ["O", "4e", 0.2896, 0.6133, 0.8332], ["O", "4e", 0.3122, 0.2275, 0.1688], ["O", "4e", 0.375, 0.202, 0.8987], ["O", "4e", 0.3913, 0.0266, 0.743]], "relaxed_in": "r²SCAN+U (U = 2.3 eV on Co)", "starting_structure": "a measured one from the Crystallography Open Database"}, "values": {"electronic_permittivity": 2.83, "refractive_index": 1.68, "principal_refractive_indices": [1.669, 1.686, 1.689], "birefringence": 0.02, "reflectance_below_the_gap": 0.065, "electronic_polarisability_Å3_per_formula_unit": 17.3, "electronic_permittivity_tensor": [[2.84, 0, 0], [0, 2.79, 0], [0, 0, 2.85]], "born_charges_e": [{"site": "Ba1", "mean": 2.71, "tensor": [[2.66, 0.04, 0.05], [0.17, 2.74, 0.23], [-0.01, 0.2, 2.73]]}, {"site": "Ba2", "mean": 2.71, "tensor": [[2.57, 0.11, 0.06], [0.17, 2.76, -0.02], [0.08, -0.01, 2.79]]}, {"site": "Co", "mean": 2.29, "tensor": [[2.35, 0.03, 0.02], [-0.14, 2.1, -0.03], [0.09, 0.02, 2.43]]}, {"site": "P1", "mean": 3.28, "tensor": [[3.58, -0.18, -0.15], [0.01, 2.88, 0.09], [-0.26, 0.02, 3.39]]}, {"site": "P2", "mean": 3.53, "tensor": [[3.5, 0.05, 0.07], [-0.03, 3.57, -0.19], [0.02, -0.24, 3.53]]}, {"site": "O1", "mean": -1.79, "tensor": [[-2.32, 0.12, -0.33], [0.08, -1.42, -0.15], [-0.26, -0.15, -1.64]]}, {"site": "O2", "mean": -1.7, "tensor": [[-1.39, 0.17, 0.16], [0.13, -1.16, -0.01], [0.21, 0.1, -2.54]]}, {"site": "O3", "mean": -1.79, "tensor": [[-1.71, -0.16, 0.26], [-0.11, -2.09, 0.28], [0.18, 0.27, -1.58]]}, {"site": "O4", "mean": -1.87, "tensor": [[-1.5, -0.05, -0.44], [-0.01, -1.84, -0.51], [-0.44, -0.53, -2.26]]}, {"site": "O5", "mean": -1.83, "tensor": [[-2.51, 0.03, -0.01], [0.04, -1.52, -0.15], [0.01, -0.13, -1.45]]}, {"site": "O6", "mean": -1.88, "tensor": [[-1.6, -0.29, 0.15], [-0.37, -2.68, 0.01], [0.1, -0.13, -1.36]]}, {"site": "O7", "mean": -1.79, "tensor": [[-2.06, -0.26, -0.07], [-0.31, -1.73, 0.19], [0.01, 0.16, -1.57]]}, {"site": "O8", "mean": -1.88, "tensor": [[-1.56, -0.32, 0.23], [-0.38, -1.61, 0.73], [0.27, 0.67, -2.46]]}]}, "ground_state": {"method": "r²SCAN+U", "program": "dft", "energy_above_hull_meV_per_atom": 11, "magnetic_order": "antiferromagnetic"}, "run_times": {"this_property": ["HSE06 single point (104 atoms, 4 k-points, spin-polarised): 2.1 h on 32 vCPUs (AMD EPYC).", "HSE06 DFPT permittivity and Born charges with their ground state (104 atoms, 4 k-points, further k-points of its own for the field's response, spin-polarised): 41 min on 32 vCPUs (AMD EPYC).", "Together these used 88 vCPU-hours."]}}